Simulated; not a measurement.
{"formula": "CaAuIn4", "space_group": "Cmcm", "property": "Mössbauer parameters", "of": {"nucleus": "197Au"}, "method": {"name": "r²SCAN", "program": "dft", "known_error": "Those of linear gold(I) were 11 to 38% too small, and those of square-planar gold(III) up to 1.9 mm/s off, most of all where the measured one is near zero."}, "notes": ["Spin–orbit coupling is left out, which can move the gradients at and beside Au and In. In our tests it moved some heavy elements' by next to nothing, and Bi's in Bi₂Se₃ by over half.", "The line was fitted to shifts from −1.47 to +2.45 mm/s, so one outside that range may be further off."], "structure": {"cell": {"a": 4.548, "b": 16.798, "c": 7.71}, "sites": [["Ca", "4c", 0, 0.3705, 0.25], ["Au", "4c", 0, 0.7269, 0.25], ["In", "4a", 0, 0, 0], ["In", "4c", 0, 0.5599, 0.25], ["In", "8f", 0, 0.1784, 0.0491]], "relaxed_in": "r²SCAN", "starting_structure": "a calculated one from the Alexandria database"}, "values": {"sites": {"Au": {"isomer_shift_mm_per_s": null, "quadrupole_splitting_mm_per_s": 0.38, "Vzz_1e21_V_per_m2": 3.52, "asymmetry": 0.22, "Vzz_axis": "along c"}}}, "ground_state": {"method": "r²SCAN", "program": "dft", "energy_above_hull_meV_per_atom": 20, "magnetic_order": "none"}, "notes_on_the_results": {"notes": ["The parameters are for atoms at rest. Velocities are for the γ ray of 77.3 keV. The splitting has the sign of eQVzz, for the ground level's tabulated quadrupole moment Q of +547 mb (Stone, IAEA, INDC(NDS)-0833, 2021).", "At Au the isomer shift comes out as +3.38 mm/s.", "At Au, a coarser mesh of k-points changes the quadrupole splitting by 0.04 mm/s.", "By Löwdin's projections in the DFT code, Au's d orbitals hold 9.60 electrons, and dxy + dx²−y² − (dxz + dyz)/2 − dz² is −0.01, with z along the axis of Vzz. These counts move charge from anions to cations, so they compare only between sites with like neighbours, and to about 0.03 electron. A positive imbalance makes Vzz more positive, but uneven p orbitals, which aren't counted, often outweigh it.", "The isomer shift is against a source in Pt, from the density at the nucleus by a straight line that is fitted to the measured shifts of 12 sites. It misses those by nearly a fifth of their range, so the shift isn't given as a value.", "The remaining notes are on the crystal's structure and ground state.", "The crystal's relaxation began in space group P2_1/m with 12 atoms in the primitive cell, and ended within 0.03 Å of the higher symmetry of space group Cmcm."]}, "run_times": {"this_property": ["r²SCAN single point with electric field gradients (12 atoms, 660 k-points): 1.7 min on 4 vCPUs (Intel Xeon).", "r²SCAN single point with electric field gradients on a coarser k-mesh as a check (12 atoms, 330 k-points): 33 s on 4 vCPUs (Intel Xeon).", "r²SCAN single point (12 atoms, 330 k-points): 25 s on 16 vCPUs (AMD EPYC).", "Together these used 16 vCPU-minutes."]}}